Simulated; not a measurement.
{"formula": "TaW4Mo3", "space_group": "Pmmm", "property": "optical response and colour of a metal", "method": {"name": "r²SCAN", "program": "dft", "known_error": "In our tests on 21 metals, its reflectance near 633 nm missed the measured one by 4 percentage points in the median, but by 19 to 28 in copper, TiN and AuAl₂, and in an earlier test by 38 in VN."}, "notes": ["The spectrum is that of independent particles, without local fields or spin–orbit coupling. The free electrons' damping isn't calculated, but taken as 0.1 eV. The transitions between bands are smeared by 0.1 eV, and their lifetimes, which would smooth peaks and dips, are left out.", "A reflectance is a flat surface's at normal incidence, and the colour is that of its mirror reflection in daylight. They and ε are means over polarisations. The film is free-standing and has that mean ε, and the sunlight is AM1.5G. The sphere is far smaller than the wavelength, and a value for a range is a mean over photon energy.", "The lowest plasmon is taken as the first energy at which ε₁ rises through zero with an ε₂ under 2, or under 5 if that zero is sharp. The strongest peak of energy loss can lie far higher. Over 8 eV ε₁ often grazes zero, so the plasmon can be many eV wide, and another zero could have counted. Its energy hasn't been tested against measurement."], "structure": {"cell": {"a": 3.174, "b": 4.489, "c": 8.992}, "sites": [["Ta", "1a", 0, 0, 0], ["W", "1f", 0.5, 0.5, 0], ["W", "1h", 0.5, 0.5, 0.5], ["W", "2s", 0.5, 0, 0.255], ["Mo", "1c", 0, 0, 0.5], ["Mo", "2r", 0, 0.5, 0.2519]], "relaxed_in": "r²SCAN", "starting_structure": "a calculated one from the Alexandria database"}, "values": {"unscreened_plasma_energy_of_free_electrons_eV": 6.97, "polarisation_of_plasmon_and_onset": "none, as they are those of the mean ε", "lowest_plasmon_eV": 15.48, "interband_onset_eV": null, "reflectance_percent": {"450 nm": 55, "550 nm": 56, "633 nm": 59, "650 nm": 59}, "permittivity_at_633_nm": {"ε1": -0.4, "ε2": 27}, "interband_ε2": {"0.5 eV": 36, "0.75 eV": 29, "1 eV": 29, "1.25 eV": 31, "1.5 eV": 31, "2 eV": 26, "3 eV": 24, "5 eV": 23}, "plasmonic_quality_−ε1/ε2_at_633_nm": 0.01, "colour_CIELAB": {"L*": 80, "a*": 2, "b*": 1, "C*": 2}, "sunlight_absorbed_by_an_opaque_piece_percent": 36, "daylight_through_a_10_nm_film_percent": 17, "width_of_hyperbolic_range_eV": 0.0, "absorption_of_a_small_sphere_in_water_um2_per_um3": {"400 to 700 nm": 10, "700 to 1350 nm": 4.3}, "mean_interband_ε2_from_800_to_2500_nm": 30}, "ground_state": {"method": "r²SCAN", "program": "dft", "energy_above_hull_meV_per_atom": 28, "magnetic_order": "none"}, "notes_on_the_results": {"notes": ["The free electrons' plasma energy is 6.97 eV (7.0 along a, 6.9 along b and 7.0 along c). The mean ε₁ first rises through zero at 2.05 eV, but with an ε₂ of 26 that is too damped to count as a plasmon. The lowest zero that is sharp, or has little loss, is the plasmon at 15.48 eV.", "Up to 8 eV, the mean ε₂ of the transitions between bands has a local peak of 23 at 5.1 eV. It is already over 1 at 0.3 eV, the lowest energy that is looked at, so no onset is given. A clear window, in which it stays under 1 just above the plasmon, is looked for only where the plasmon lies under 5 eV.", "The absorption of a small sphere of it in water has no strong, clear peak between 0.5 and 5 eV, but rises to 23 μm² per μm³ by 5 eV. The sphere's plasmon needs ε₁ near −3.5 and a small ε₂.", "From 1.40 eV to 1.62 eV, ε₁ is negative for one polarisation and positive for another, and that is the widest of several such stretches. But to count as hyperbolic it has to be larger in size than ε₂ in both, and no such range is 0.05 eV wide. Within that stretch it comes nearest at 1.50 eV, where ε is 0.29 + 33i along a, −4.9 + 32i along b and −3.5 + 32i along c."]}, "run_times": {"this_property": ["r²SCAN single point with independent-particle optics (8 atoms, 448 k-points, 224-point k-mesh for the optics, 139 bands, k·p interpolation between the k-points): 3.4 min on 4 vCPUs (AMD EPYC)."]}}